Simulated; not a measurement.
{"formula": "InI", "space_group": "Cmcm", "property": "relaxed structure and ground state", "method": {"name": "vdW-DF-cx", "program": "VASP 6.6.1", "in_general": "The crystal is relaxed with density functional theory in VASP, a plane-wave PAW code, using vdW-DF-cx, a nonlocal van der Waals functional, with spin. DFT starts from a learned potential's guess (PET-MAD or PET-OMat) where that lies near the starting structure, and from the starting structure too where the guess goes far. A few collinear magnetic orders are tried wherever a moment survives, and the relaxation keeps the starting symmetry unless such an order lowers it. All this is at 0 K, for perfectly ordered crystals, without zero-point energy, spin–orbit coupling or a Hubbard U. VASP gives the energies, forces and stresses, and our own optimiser moves the atoms and the cell, with the stress corrected for the finite cutoff.", "caveats": ["Spin–orbit coupling, which is left out, may narrow this gap. In our tests on 207 iodides, pooled over methods from PBE and r²SCAN to hybrids and G₀W₀, it took 0.2 eV off the gap in the median, and up to 0.5."]}, "structure": {"cell": {"a": 4.74, "b": 12.559, "c": 4.735}, "sites": [["In", "4c", 0, 0.098, 0.25], ["I", "4c", 0, 0.3549, 0.25]], "relaxed_in": "vdW-DF-cx", "starting_structure": "a measured one from the Crystallography Open Database", "before_relaxation": {"space_group": "Cmcm", "cell": {"a": 4.763, "b": 12.781, "c": 4.909}, "sites": [["In", "4c", 0, 0.1014, 0.25], ["I", "4c", 0, 0.3557, 0.25]]}}, "values": {"volume_Å3_per_atom": 35.23, "density_g_per_cm3": 5.7, "formation_energy_eV_per_atom": -0.458, "band_gap_eV": 1.07, "least_direct_gap_eV": 1.07, "magnetic_order": "none"}, "measured": ["Measured at an unlisted temperature: a = 4.763 Å, b = 12.781 Å and c = 4.909 Å (Meyer and Staffel, Zeitschrift für anorganische und allgemeine Chemie 574, 114, 1989; COD 1541230). The relaxed volume is 5.7% smaller. In the measured cell, the relaxed fractional coordinates put every atom within 0.05 Å of its measured place."], "notes_on_the_results": {"notes": ["Relaxed InI: space group Cmcm, 4 atoms in the primitive cell, 35.23 Å³ per atom, 5.70 g/cm³", "Neighbours: In has 7 I (1 at 3.23, 4 at 3.40 and 2 at 3.86 Å) and 2 In at 3.41 Å. I has 7 In (1 at 3.23, 4 at 3.40 and 2 at 3.86 Å).", "Formation energy: −0.458 eV per atom, from tetragonal In (space group I4/mmm) and solid I₂ (space group Cmce).", "Magnetism: no moments survive from a start with parallel spins.", "Band gap (vdW-DF-cx): 1.07 eV, direct, at a point near k = (0, 1, 0.31). The valence bands are as high at a point near k = (0.41, 1, 0), to within 0.01 eV. Spin–orbit coupling, which is left out, may narrow this gap. In our tests on 207 iodides, pooled over methods from PBE and r²SCAN to hybrids and G₀W₀, it took 0.2 eV off the gap in the median, and up to 0.5. Here k is in the reciprocal axes of the conventional cell."]}, "run_times": {"this_calculation": ["VASP, vdW-DF-cx single point (4 atoms, 36 k-points, spin-polarised, light settings): 22 s on 16 vCPUs (AMD EPYC).", "The learned potential PET-OMat, finite-difference Hessian to precondition DFT's relaxation, 2 runs (4 atoms): 8 to 9 s each on 4 vCPUs (Intel Xeon).", "VASP, vdW-DF-cx relaxation, 2 runs (4 atoms): 77 s (36 k-points, 5 steps) and 1.8 min (160 k-points, 4 steps) on 16 vCPUs (AMD EPYC).", "VASP, vdW-DF-cx single point with band energies (4 atoms, 75 k-points, bands at 127 k-points): 65 s on 16 vCPUs (AMD EPYC).", "Together these used 74 vCPU-minutes."]}}